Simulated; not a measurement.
{"formula": "CsP7", "space_group": "Pbcm", "property": "dielectric response", "method": {"name": "r²SCAN perturbation theory for the field, and r²SCAN+rVV10 finite displacements for the vibrations, at 0 K", "program": "dft", "known_error": "In our tests against measurements, in r²SCAN, electronic permittivities of main-group and closed-shell compounds were typically 4% too high (65 crystals), and static ones under 20 were 4% off (85, mostly measured at room temperature)."}, "notes": ["In our tests on crystals that have gaps under 1.5 eV and no Pb or Bi, the electronic permittivity was up to 40% off.", "The indices and the reflectance, at normal incidence, hold well below the gap and above the vibrations, and the polarisability is by Clausius and Mossotti's relation. A single permittivity is a mean over directions, and the single index and the reflectance follow from the mean electronic permittivity. The principal indices are listed lowest first, and the birefringence is their spread.", "Tensors have x along a and y in the plane of a and b, and a Born tensor is that of the atom at its site's listed position, with a row for each direction of the field. An element's sites are numbered in the structure's order.", "The listed frequencies are harmonic, at Γ and transverse, with each degenerate set given once. Stability away from Γ wasn't calculated.", "The remaining notes are on the crystal's structure and ground state.", "The gap in r²SCAN+rVV10 is typically 20 to 30% too narrow, by our tests."], "caution": "Some of these results are doubtful; see the notes after them.", "structure": {"cell": {"a": 9.086, "b": 9.469, "c": 9.708}, "sites": [["Cs", "4c", 0.2132, 0.25, 0], ["P", "4d", 0.0836, 0.686, 0.25], ["P", "4d", 0.2516, 0.5283, 0.25], ["P", "4d", 0.4419, 0.6624, 0.25], ["P", "8e", 0.1646, 0.6242, 0.6348], ["P", "8e", 0.3964, 0.6772, 0.5898]], "relaxed_in": "r²SCAN+rVV10", "starting_structure": "a calculated one from the Materials Project"}, "values": {"static_permittivity": 7.62, "electronic_permittivity": 5.73, "ionic_permittivity": 1.9, "refractive_index": 2.39, "principal_refractive_indices": [2.214, 2.249, 2.689], "birefringence": 0.474, "reflectance_below_the_gap": 0.169, "electronic_polarisability_Å3_per_formula_unit": 30.5, "static_permittivity_tensor": [[6.45, 0, 0], [0, 7.35, 0], [0, 0, 9.07]], "electronic_permittivity_tensor": [[4.9, 0, 0], [0, 5.06, 0], [0, 0, 7.23]], "born_charges_e": [{"site": "Cs", "mean": 1.51, "tensor": [[1.71, 0, 0], [0, 1.61, 0.16], [0, 0, 1.2]]}, {"site": "P1", "mean": 0.09, "tensor": [[-0.09, -0.16, 0], [-0.16, 0.2, 0], [0, 0, 0.17]]}, {"site": "P2", "mean": -1.01, "tensor": [[-0.81, -0.01, 0], [-0.02, -0.77, 0], [0, 0, -1.45]]}, {"site": "P3", "mean": 0.12, "tensor": [[-0.06, 0.2, 0], [0.22, 0.07, 0], [0, 0, 0.36]]}, {"site": "P4", "mean": -0.35, "tensor": [[-0.13, -0.01, -0.02], [0.05, -0.35, -0.1], [-0.27, -0.53, -0.57]]}, {"site": "P5", "mean": -0.01, "tensor": [[-0.24, -0.03, 0], [-0.12, -0.21, 0.05], [-0.11, 0.13, 0.43]]}], "infrared_active_frequencies_cm-1": [28, 38, 58, 60, 64, 75, 76, 84, 97, 101, 115, 194, 215, 236, 259, 285, 296, 302, 311, 315, 348, 351, 387, 400, 406, 412, 425, 441, 443, 460, 464, 469, 475, 481, 487], "permittivity_that_each_adds": [0.32, 0.19, 0.15, 0.0, 0.02, 0.48, 0.29, 0.01, 0.0, 0.25, 0.01, 0.13, 0.01, 0.0, 0.03, 0.0, 0.0, 0.0, 0.0, 0.01, 0.0, 0.0, 0.0, 0.0, 0.0, 0.0, 0.0, 0.0, 0.0, 0.0, 0.0, 0.0, 0.0, 0.01, 0.0], "other_optical_frequencies_cm-1": [27, 35, 35, 48, 49, 53, 53, 55, 56, 56, 79, 82, 86, 87, 87, 92, 93, 105, 106, 111, 161, 162, 191, 218, 218, 220, 233, 257, 272, 278, 279, 303, 305, 311, 315, 317, 317, 346, 351, 374, 375, 388, 400, 406, 412, 418, 420, 425, 436, 437, 439, 443, 459, 465, 470, 476, 481, 487], "highest_polar_longitudinal_frequency_cm-1": 487}, "ground_state": {"method": "r²SCAN+rVV10", "program": "dft", "energy_above_hull_meV_per_atom": 0, "magnetic_order": "none"}, "notes_on_the_results": {"notes": ["The least direct gap is only 1.40 eV in r²SCAN+rVV10, whose gaps are usually too narrow, so the electronic permittivity and the figures that grow with it may be too large. In our tests r²SCAN's ε∞ was 7% above measurement in GaAs, but 29% in Cu₂O, whose band edge has d states.", "Of the 1.90 that the ions add to the mean permittivity, 0.48 comes from the vibration at 75 cm⁻¹ (kinetic energy 61% Cs and 39% P), 0.32 from that at 28 cm⁻¹ (79% P and 21% Cs) and 0.29 from that at 76 cm⁻¹ (71% Cs and 29% P). The polar vibrations' mean frequency, weighted by what each adds and taken over inverse squares, is 50 cm⁻¹.", "The lowest optical vibration's kinetic energy is 50% P and 50% Cs, and the highest one's 100% P.", "The structure's symmetry forbids piezoelectricity."]}, "run_times": {"this_property": ["r²SCAN+rVV10 finite-difference Γ-point phonons with their ground state (32 atoms, 36 k-points): 5.0 min on 16 vCPUs (AMD EPYC).", "r²SCAN DFPT permittivity and Born charges with their ground state (32 atoms, 36 k-points, further k-points of its own for the field's response): 74 s on 16 vCPUs (AMD EPYC).", "Together these used 1.7 vCPU-hours."]}}